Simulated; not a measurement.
{"formula": "Y8Sn5Sb", "space_group": "I-4", "property": "Bader charges", "method": {"name": "r²SCAN, with Bader's analysis of the density", "program": "our DFT code", "known_error": "In our tests on over 100 crystals, our DFT code's and VASP's mean charges of an element differed by 0.01 e in the median, and by about 0.3 e at most, in perchlorates, where our DFT code's match a calculation with all the electrons."}, "notes": ["A Bader charge is not an oxidation state: in a salt it's usually smaller, and in an alloy it also counts how the atoms share the space.", "Our own script averages the atoms' charges, and gives any maximum of the density on a bond between two like atoms of a non-metal or metalloid to those atoms.", "Electrons between the atoms, as in an electride, count as an atom's unless the density has a maximum there.", "The values leave out spin–orbit coupling."], "caution": "The crystal's structure or ground state is in some doubt; see the notes after the results.", "values": {"mean_charges_e": {"Y": 1.55, "Sn": -2.1, "Sb": -1.93}, "mean_basin_volumes_Å3": {"Y": 18.2, "Sn": 42.4, "Sb": 42.0}}, "structure": {"cell": {"a": 9.282, "c": 9.286}, "sites": [["Y", "8g", 0.0705, 0.1787, 0.3045], ["Y", "8g", 0.0713, 0.3197, 0.9439], ["Sn", "2a", 0, 0, 0], ["Sn", "8g", 0.1256, 0.2501, 0.6241], ["Sb", "2c", 0, 0.5, 0.25]], "relaxed_in": "r²SCAN", "starting_structure": "a calculated one from the Alexandria database"}, "ground_state": {"method": "r²SCAN", "program": "our DFT code", "energy_above_hull_meV_per_atom": 21, "magnetic_order": "ferromagnetic", "kind_of_order_is_decided_in_this_method": false}, "notes_on_the_results": {"notes": ["The remaining notes are on the crystal's structure and ground state.", "The magnetic order is undecided, since no order with opposed spins was tried. DFT often gives a metal weak moments that the real one lacks, so this one's may not be real."]}, "run_times": {"this_property": ["Our DFT code, r²SCAN single point with Bader charges (14 atoms, 6×6×6 k-mesh, spin-polarised): 60 s on 16 vCPUs (AMD EPYC)."]}}